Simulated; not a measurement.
{"formula": "Y4ScZn5", "space_group": "P4/mmm", "property": "optical response and colour of a metal", "method": {"name": "r²SCAN", "program": "dft", "known_error": "In our tests on 21 metals, its reflectance near 633 nm missed the measured one by 4 percentage points in the median, but by 19 to 28 in copper, TiN and AuAl₂, and in an earlier test by 38 in VN."}, "notes": ["The spectrum is that of independent particles, without local fields or spin–orbit coupling. The free electrons' damping isn't calculated, but taken as 0.1 eV. The transitions between bands are smeared by 0.1 eV, and their lifetimes, which would smooth peaks and dips, are left out.", "A reflectance is a flat surface's at normal incidence, and the colour is that of its mirror reflection in daylight. They and ε are means over polarisations. The film is free-standing and has that mean ε, and the sunlight is AM1.5G. The sphere is far smaller than the wavelength, and a value for a range is a mean over photon energy. The dip is the lowest clear local minimum from 390 to 750 nm, and its place is only rough.", "The lowest plasmon is taken as the first energy at which ε₁ rises through zero with an ε₂ under 2, or under 5 if that zero is sharp. The strongest peak of energy loss can lie far higher. Over 8 eV ε₁ often grazes zero, so the plasmon can be many eV wide, and another zero could have counted. Its energy hasn't been tested against measurement."], "structure": {"cell": {"a": 3.515, "c": 17.633}, "sites": [["Y", "2g", 0, 0, 0.1927], ["Y", "2g", 0, 0, 0.3976], ["Sc", "1a", 0, 0, 0], ["Zn", "1d", 0.5, 0.5, 0.5], ["Zn", "2h", 0.5, 0.5, 0.0852], ["Zn", "2h", 0.5, 0.5, 0.2957]], "relaxed_in": "r²SCAN", "starting_structure": "a calculated one from the Alexandria database"}, "values": {"unscreened_plasma_energy_of_free_electrons_eV": 3.86, "least_unscreened_plasma_energy_over_polarisations_eV": 3.08, "polarisation_of_plasmon_and_onset": "across c", "lowest_plasmon_eV": 12.85, "interband_onset_eV": null, "reflectance_percent": {"450 nm": 49, "550 nm": 49, "633 nm": 49, "650 nm": 49}, "permittivity_at_633_nm": {"ε1": 3.2, "ε2": 18}, "dip_in_reflectance": {"wavelength_nm": 400, "reflectance_percent": 46}, "interband_ε2": {"0.5 eV": 17, "0.75 eV": 8.4, "1 eV": 12, "1.25 eV": 16, "1.5 eV": 21, "2 eV": 17, "3 eV": 13, "5 eV": 4.7}, "colour_CIELAB": {"L*": 75, "a*": 0, "b*": 0, "C*": 0}, "sunlight_absorbed_by_an_opaque_piece_percent": 48, "daylight_through_a_10_nm_film_percent": 27, "width_of_hyperbolic_range_eV": 0.0, "absorption_of_a_small_sphere_in_water_um2_per_um3": {"400 to 700 nm": 16, "700 to 1350 nm": 6.7}, "mean_interband_ε2_from_800_to_2500_nm": 14}, "ground_state": {"method": "r²SCAN", "program": "dft", "energy_above_hull_meV_per_atom": 6, "magnetic_order": "none"}, "notes_on_the_results": {"notes": ["The free electrons' plasma energy is 3.86 eV (4.2 across c and 3.1 along c). The plasmon is given for light polarised across c, where the crystal conducts best. That polarisation's ε₁ first rises through zero at 0.96 eV, but with an ε₂ of 13 that is too damped to count as a plasmon. The lowest zero that is sharp, or has little loss, is the plasmon at 12.85 eV.", "Up to 8 eV, the mean ε₂ of the transitions between bands has local peaks of 21 at 1.6 eV and 6.7 at 6.4 eV. For light polarised across c, the ε₂ of the transitions between bands is already over 1 at 0.3 eV, the lowest energy that is looked at, so no onset is given. A clear window, in which it stays under 1 just above the plasmon, is looked for only where the plasmon lies under 5 eV.", "Between 0.5 and 5 eV, a small sphere of it in water absorbs with its most prominent peak at 4.97 eV, where its cross-section for each volume is 104 μm² per μm³ and ε is −2.1 + 4.2i for the polarisation that absorbs most. The sphere's plasmon needs ε₁ near −3.5 and a small ε₂.", "From 5.51 eV to 6.16 eV, ε₁ is negative for one polarisation and positive for another, and that is the widest of several such stretches. But to count as hyperbolic it has to be larger in size than ε₂ in both, and no such range is 0.05 eV wide. Within that stretch it comes nearest at 5.80 eV, where ε is −1.0 + 6.0i across c and 0.28 + 5.5i along c."]}, "run_times": {"this_property": ["r²SCAN single point with independent-particle optics (10 atoms, 288 k-points, 148 bands, k·p interpolation between the k-points): 95 s on 4 vCPUs (AMD EPYC)."]}}